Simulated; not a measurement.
{"formula": "KCu4As2", "space_group": "R-3m", "property": "surface energy and work function", "of": {"face": "(0 0 0 1)", "termination": "half a plane of K, with As at 2.39 Å beneath it as cut"}, "method": {"name": "r²SCAN on a slab", "program": "dft", "known_error": "In our r²SCAN tests, work functions were 0.2 eV too low on average and up to 0.7 (37 faces of 16 crystals), and five elements' mean surface energies within 21% of measurement; compounds' are untested."}, "notes": ["The surface stress is rough: in our test on one face of a metal, it went from 0.8 to 1.9 N/m with the mesh and the thickness.", "The cut leaves half of one plane on each side, and a face that ends in a whole plane can have very different values.", "The cut breaks 20.7 K–As (3.36 Å) bonds per nm², for the two new faces together.", "The slab is bare and stoichiometric. A learned potential (PET-OMat) chose its cut and starting positions, from which r²SCAN relaxed it. A reconstruction may have been missed, and no other thickness was tried."], "caution": "Some of these results are doubtful; see the notes after them.", "structure": {"cell": {"a": 4.086, "c": 25.89}, "sites": [["K", "3a", 0, 0, 0], ["Cu", "6c", 0, 0, 0.1455], ["Cu", "6c", 0, 0, 0.4467], ["As", "6c", 0, 0, 0.2409]], "relaxed_in": "r²SCAN", "starting_structure": "a calculated one from the Materials Project", "slab": {"atoms": 28, "thickness_A": 17.3, "surface_cell": {"a": 4.09, "b": 7.08, "gamma": 90.0}}}, "values": {"surface_energy_J_per_m2": 0.51, "work_function_eV": 1.32, "tensile_surface_stress_averaged_over_directions_N_per_m": 0.2, "outer_atoms_move_out_from_slab_middle_A": {"K": -0.3}}, "ground_state": {"method": "r²SCAN", "program": "dft", "energy_above_hull_meV_per_atom": 0, "magnetic_order": "none"}, "notes_on_the_results": {"notes": ["Those differ slightly, which adds to the error of any difference between the runs, and can by itself fail a check."]}, "run_times": {"this_property": ["The learned potential PET-OMat, first guess at the structure, which DFT may not use (7 atoms): 8 s on 4 vCPUs (Intel Xeon).", "The learned potential PET-OMat, screening and relaxations of candidate slabs, 3 runs (at most 112 atoms): from 57 s (1 face) to 5.5 min (14 faces) on 16 vCPUs, summing to 7.6 min.", "r²SCAN relaxation in a fixed cell, 6 runs (cell with vacuum): from 65 s (28 atoms, 54 k-points, 4 steps) to 5.0 min (56 atoms, 25 k-points, 5 steps) on 16 vCPUs, summing to 14 min.", "r²SCAN single point (28 atoms, 112 k-points, cell with vacuum): 3.0 min on 16 vCPUs (Intel Xeon).", "r²SCAN single point, 8 runs: from 77 s (14 atoms, 931 k-points) to 3.4 min (56 atoms, 49 k-points, cell with vacuum) on 16 vCPUs (Intel Xeon), summing to 17 min.", "r²SCAN single point, 2 runs (7 atoms, 1,862 k-points): 1.9 to 2.5 min each on 4 vCPUs (Intel Xeon).", "Together these used 12 vCPU-hours.", "These runs were for 6 cuts of its faces together."]}}